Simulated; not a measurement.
{"formula": "TlAsF6", "space_group": "R-3", "property": "electronic permittivity and Born charges", "method": {"name": "HSE06 perturbation theory, with the ions held, on the structure from r²SCAN", "program": "dft", "known_error": "In our tests of HSE06 on 19 crystals without moments, the electronic permittivity was typically 2% from the measured one, and at worst 35% too low."}, "notes": ["The indices and the reflectance, at normal incidence, hold well below the gap and above the vibrations, and the polarisability is by Clausius and Mossotti's relation. A single permittivity is a mean over directions, and the single index and the reflectance follow from the mean electronic permittivity. The principal indices are listed lowest first, and the birefringence is their spread.", "Tensors have x along a and y in the plane of a and b, and a Born tensor is that of the atom at its site's listed position, with a row for each direction of the field.", "The structure's stability wasn't tested in HSE06.", "The values leave out spin–orbit coupling.", "The remaining notes are on the crystal's structure and ground state.", "Without spin–orbit coupling, the gap in r²SCAN of a halide of Tl or Pb is typically about 10% too narrow.", "With spin–orbit coupling a gap in r²SCAN is usually too narrow, so it needn't be nearer the real one than the gap without."], "values": {"electronic_permittivity": 2.31, "refractive_index": 1.52, "principal_refractive_indices": [1.512, 1.512, 1.532], "birefringence": 0.019, "reflectance_below_the_gap": 0.042, "electronic_polarisability_Å3_per_formula_unit": 8.78, "electronic_permittivity_tensor": [[2.29, 0, 0], [0, 2.29, 0], [0, 0, 2.35]], "born_charges_e": [{"site": "Tl", "mean": 1.64, "tensor": [[1.63, -0.03, 0], [0.03, 1.63, 0], [0, 0, 1.65]]}, {"site": "As", "mean": 4.19, "tensor": [[4.02, 0.15, 0], [-0.15, 4.02, 0], [0, 0, 4.51]]}, {"site": "F", "mean": -0.97, "tensor": [[-0.63, 0.08, 0.05], [0.12, -1.25, -0.26], [0.05, -0.28, -1.03]]}]}, "structure": {"cell": {"a": 7.471, "c": 7.524}, "sites": [["Tl", "3a", 0, 0, 0], ["As", "3b", 0, 0, 0.5], ["F", "18f", 0.0585, 0.2118, 0.635]], "relaxed_in": "r²SCAN", "starting_structure": "a calculated one from the Materials Project"}, "ground_state": {"method": "r²SCAN", "program": "dft", "energy_above_hull_meV_per_atom": 0, "magnetic_order": "none"}, "run_times": {"this_property": ["HSE06 single point (8 atoms, 3×3×3 k-mesh): 6 s on 16 vCPUs (AMD EPYC).", "HSE06 DFPT permittivity and Born charges with their ground state (8 atoms, 3×3×3 k-mesh, further k-points of its own for the field's response): 17 s on 16 vCPUs (AMD EPYC).", "Together these used 6.1 vCPU-minutes."]}}